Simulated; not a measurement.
{"formula": "ErMn2Si2", "space_group": "I4/mmm", "property": "optical response and colour of a metal", "method": {"name": "r²SCAN", "program": "our DFT code", "known_error": "In our tests on 21 metals, its reflectance near 633 nm missed the measured one by 4 percentage points in the median, but by 19 to 28 in copper, TiN and AuAl₂, and in an earlier test by 38 in VN."}, "notes": ["The spectrum is that of independent particles, without local fields or spin–orbit coupling. The free electrons' damping isn't calculated, but taken as 0.1 eV. The transitions between bands are smeared by 0.1 eV, and their lifetimes, which would smooth peaks and dips, are left out.", "A reflectance is a flat surface's at normal incidence, and the colour is that of its mirror reflection in daylight. They and ε are means over polarisations. The film is free-standing and has that mean ε, and the sunlight is AM1.5G. The sphere is far smaller than the wavelength, and a value for a range is a mean over photon energy. The dip is the lowest clear local minimum from 390 to 750 nm, and its place is only rough.", "These are the figures of the magnetic order that is given, and can change much with that order. The plasma energy and colour can be far off if the moments are false. The 4f electrons of Er are held in the core, so every transition from or to them is missing.", "The lowest plasmon is taken as the first energy at which ε₁ rises through zero with an ε₂ under 2, or under 5 if that zero is sharp. The strongest peak of energy loss can lie far higher. Over 8 eV ε₁ often grazes zero, so the plasmon can be many eV wide, and another zero could have counted. Its energy hasn't been tested against measurement.", "The remaining notes are on the crystal's structure and ground state.", "Er is calculated as trivalent, with its 4f electrons held in the core, so their moment and levels are left out. Its PAW file is pslibrary's, regenerated with an added f projector that was set by agreement with VASP.", "r²SCAN can give a metal moments that are too large, or that the real one lacks, and can choose the wrong order."], "values": {"unscreened_plasma_energy_of_free_electrons_eV": 3.37, "least_unscreened_plasma_energy_over_polarisations_eV": 3.23, "polarisation_of_plasmon_and_onset": "along c", "lowest_plasmon_eV": 17.4, "interband_onset_eV": null, "reflectance_percent": {"450 nm": 47, "550 nm": 48, "633 nm": 50, "650 nm": 51}, "permittivity_at_633_nm": {"ε1": 3.0, "ε2": 18}, "dip_in_reflectance": {"wavelength_nm": 510, "reflectance_percent": 44}, "interband_ε2": {"0.5 eV": 31, "0.75 eV": 31, "1 eV": 28, "1.25 eV": 23, "1.5 eV": 23, "2 eV": 17, "3 eV": 13, "5 eV": 8.0}, "colour_CIELAB": {"L*": 74, "a*": 3, "b*": 0, "C*": 3}, "sunlight_absorbed_by_an_opaque_piece_percent": 48, "daylight_through_a_10_nm_film_percent": 28, "width_of_hyperbolic_range_eV": 0.0, "absorption_of_a_small_sphere_in_water_um2_per_um3": {"400 to 700 nm": 15, "700 to 1350 nm": 5.2}, "mean_interband_ε2_from_800_to_2500_nm": 27}, "structure": {"cell": {"a": 3.855, "c": 10.426}, "sites": [["Er", "2a", 0, 0, 0], ["Mn", "4d", 0, 0.5, 0.25], ["Si", "4e", 0, 0, 0.3832]], "relaxed_in": "r²SCAN", "starting_structure": "a calculated one from the Materials Project"}, "ground_state": {"method": "r²SCAN", "program": "our DFT code", "energy_above_hull_meV_per_atom": 0, "magnetic_order_without_4f_moments": "antiferromagnetic"}, "notes_on_the_results": {"notes": ["The free electrons' plasma energy is 3.37 eV (3.2 across c and 3.6 along c). The plasmon is given for light polarised along c, where the crystal conducts best. That polarisation's ε₁ first rises through zero at 2.07 eV, but with an ε₂ of 12 that is too damped to count as a plasmon. The lowest zero that is sharp, or has little loss, is the plasmon at 17.40 eV.", "Up to 8 eV, the mean ε₂ of the transitions between bands has a local peak of 9.5 at 6.8 eV. For light polarised along c, the ε₂ of the transitions between bands is already over 1 at 0.3 eV, the lowest energy that is looked at, so no onset is given. A clear window, in which it stays under 1 just above the plasmon, is looked for only where the plasmon lies under 5 eV.", "At 633 nm, by axis, ε is 5.8 + 20i across c and −2.8 + 14i along c. Depending on the polarisation, it reflects 50% across c and 52% along c, a contrast of 2 points.", "Between 0.5 and 5 eV, a small sphere of it in water absorbs with its most prominent peak at 4.67 eV, where its cross-section for each volume is 55 μm² per μm³ and ε is 0.38 + 6.6i. The sphere's plasmon needs ε₁ near −3.5 and a small ε₂.", "From 0.57 eV to 2.07 eV, ε₁ is negative for one polarisation and positive for another, and that is the widest of several such stretches. But to count as hyperbolic it has to be larger in size than ε₂ in both, and no such range is 0.05 eV wide. Within that stretch it comes nearest at 0.84 eV, where ε is 15 + 24i across c and −16 + 46i along c."]}, "run_times": {"this_property": ["Our DFT code, r²SCAN single point with independent-particle optics (10 atoms, 588 k-points, 78 empty bands, spin-polarised): 9.8 min on 16 vCPUs (AMD EPYC)."]}}